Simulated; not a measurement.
{"formula": "C18H32MnN2O8P2", "space_group": "P-1", "property": "magnetocrystalline anisotropy and orbital moments", "method": {"name": "r²SCAN with spin–orbit coupling, in the projected form, by second variation", "program": "dft", "known_error": "On insulators with first-row d³ or high-spin d⁵ ions in our tests, it missed the measured anisotropy by up to 0.35 meV per magnetic atom. On eight of those in the DFT code, second variation missed by up to 0.13 meV, which was half of that crystal's measured value, and gave the wrong sign for one with a tiny anisotropy. r²SCAN has no unique form for spins that can tilt. On 60 random magnets with small cells, in the DFT code but with older PAW data and coarser k-meshes, the spin–orbit part in its multicollinear form, which we trust less, differed from the projected form's by a median of 21%, and had the other sign for 6. In the projected form, second variation came within 10% of self-consistent runs for 56 of the 58 of those that had both."}, "notes": ["These values belong to the calculated collinear order, which may well not be the real one, and another order would have others.", "The anisotropy is for 0 K, and includes the dipolar energy.", "The remaining notes are on the crystal's structure and ground state.", "Without a U, the gap in r²SCAN+rVV10 of a compound with moments on an open d shell can be several times too narrow.", "r²SCAN+rVV10 can choose the wrong magnetic order, or give one to a crystal that really has none."], "caution": "Some of these results are doubtful; see the notes after them.", "structure": {"cell": {"a": 6.561, "b": 8.665, "c": 10.166, "alpha": 78.41, "beta": 84.64, "gamma": 80.74}, "sites": [["N", "2i", 0.1971, 0.9823, 0.8096], ["H", "2i", 0.0271, 0.0884, 0.2838], ["H", "2i", 0.0227, 0.5227, 0.8123], ["H", "2i", 0.032, 0.5389, 0.636], ["H", "2i", 0.0251, 0.2871, 0.0374], ["H", "2i", 0.0766, 0.349, 0.7416], ["H", "2i", 0.1712, 0.9213, 0.4972], ["H", "2i", 0.1885, 0.7221, 0.3866], ["H", "2i", 0.2587, 0.2479, -0.0084], ["H", "2i", 0.2699, 0.5279, 0.4763], ["H", "2i", 0.3184, 0.5113, 0.9571], ["H", "2i", 0.3126, 0.2975, 0.3676], ["H", "2i", 0.3453, 0.3167, 0.191], ["H", "2i", 0.3373, 0.9379, 0.32], ["H", "2i", 0.4465, 0.0466, 0.8857], ["H", "2i", 0.4527, 0.6357, 0.3747], ["H", "2i", 0.5337, 0.3715, 0.2802], ["Mn", "1a", 0, 0, 0], ["C", "2i", 0.0152, 0.5327, 0.2679], ["C", "2i", 0.1256, 0.9476, 0.7015], ["C", "2i", 0.2385, 0.9533, 0.5792], ["C", "2i", 0.2475, 0.5397, 0.2642], ["C", "2i", 0.2932, 0.6115, 0.3821], ["C", "2i", 0.3681, 0.3718, 0.2751], ["C", "2i", 0.3879, 0.021, 0.7974], ["C", "2i", 0.4371, 0.9966, 0.5644], ["C", "2i", 0.4891, 0.9703, 0.3213], ["P", "2i", 0.3278, 0.6655, 0.1075], ["O", "2i", 0.1407, 0.2002, 0.0419], ["O", "2i", 0.2296, 0.8354, 0.1074], ["O", "2i", 0.2325, 0.6062, 0.9908], ["O", "2i", 0.4377, 0.3612, 0.9116]], "relaxed_in": "r²SCAN+rVV10", "starting_structure": "a measured one from the Crystallography Open Database"}, "values": {"anisotropy_constant_MJ_per_m3": 0.0003, "anisotropy_energy_meV_per_magnetic_atom": 0.001, "easy_axis": "[−0.83 1 0.43]", "hard_axis": "[−0.36 −0.87 1]", "direction_is_clear_of_the_known_error": false, "spin_magnetisation_T": 0.1}, "ground_state": {"method": "r²SCAN+rVV10", "program": "dft", "energy_above_hull_meV_per_atom": 115, "magnetic_order": "ferromagnetic", "kind_of_order_is_decided_in_this_method": false}, "notes_on_the_results": {"notes": ["Spin–orbit coupling is added to the collinear state by second variation. In r²SCAN the spin moments within atomic spheres are Mn 4.19 μB. Without spin–orbit coupling, and on a rough k-mesh, the gap is about 0.8 eV.", "The easiest direction comes out as [−0.83 1 0.43]. Spins along [1 0.12 0.27] cost 0.0010 meV per magnetic atom more, and along [−0.36 −0.87 1], the hardest, 0.0279. The barrier between the first two is K = 0.0003 MJ/m³. K is less than semilocal functionals usually miss by in an insulator, so which direction is easier isn't settled.", "In meV per magnetic atom, the energy along [1 0.12 0.27] less that along [−0.83 1 0.43] is made of +0.0071 from spin–orbit coupling in second variation and −0.0060 from the dipolar fields between the atoms (without a sample's shape). Half the change in each element's spin–orbit energy is N +0.0077, H +0.0000, Mn −0.0057, C +0.0003, P +0.0012, O +0.0035. That splits what two elements cause together equally between them, and would add up to the first part if second order were exact.", "Orbital moments projected on orthogonalised (Löwdin) atomic orbitals are all under 0.002 μB.", "The anisotropy field 2|K|/M would be 0.0072 T and the hardness 0.19, but no field, magnetic hardness or energy product is given as a value, since K's sign isn't settled.", "The dipolar part is summed over the spin density of the run without spin–orbit coupling. It leaves out each atom's field on itself, taking an atom to be all the points that lie nearest to it. With touching spheres as the atoms, it would be −0.0071 meV per magnetic atom, in place of −0.0060.", "In its projected form, r²SCAN sees the spin density only along the direction that is being tested, so a tilt of the spins away from that direction has no exchange field.", "The finest k-mesh has 288 points, with a smearing of 0.05 eV. The directions are compared by their free energies at that smearing. The PAW data and the cutoff, of 594 eV, are the defaults of the DFT code.", "The remaining notes are on the crystal's structure and ground state.", "Its volume ends 7% smaller than in the measured structure from which it began. The calculation leaves out thermal and zero-point expansion.", "The magnetic order is undecided, since the lowest states are too close to rank with confidence."]}, "run_times": {"this_property": ["r²SCAN single point (63 atoms, 36 k-points, spin-polarised): 40 s on 8 vCPUs (Intel Xeon).", "NumPy and SciPy, dipolar sum over the spin density: 51 s on 8 vCPUs (Intel Xeon).", "r²SCAN single point with force-theorem magnetic anisotropy, continued from the converged state (63 atoms, 36 k-points, 288-point k-mesh for the non-self-consistent bands, spin-polarised): 6.6 min on 8 vCPUs (Intel Xeon).", "Together these used 65 vCPU-minutes."]}}